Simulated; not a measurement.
{"formula": "Ca4GeSe5", "space_group": "I4", "property": "surface energy and band edges", "of": {"face": "(1 1 0)", "termination": "half a plane of GeSe, with CaSe at 1.30 Å beneath it as cut"}, "method": {"name": "r²SCAN+rVV10 on a slab, with HSE06 for the band edges that are marked so", "program": "dft", "known_error": "In our tests on ten faces, ionisation energies were on average 0.4 eV off in HSE06 and 0.8 in r²SCAN, and up to 1.1 and 1.7 too low (MgO), and seven faces' affinities 0.3 and 0.4 eV off on average, and up to 0.9 and 1.2; the surface energy is untested."}, "notes": ["The band edges are the crystal's own, and leave out the face's states in the gap.", "The cut leaves half of one plane on each side, and a face that ends in a whole plane can have very different values.", "The cut breaks 10.3 Ca–Se (2.93 to 2.95 Å) and 5.2 Ge–Se (2.91 Å) bonds per nm², for the two new faces together.", "The slab is bare and stoichiometric. A learned potential (PET-OMat) chose its cut and starting positions, from which r²SCAN+rVV10 relaxed it, with its middle held. A reconstruction may have been missed.", "The remaining notes are on the crystal's structure and ground state.", "The gap in r²SCAN+rVV10 is typically 20 to 30% too narrow, by our tests."], "caution": "Some of these results are doubtful; see the notes after them.", "values": {"surface_energy_J_per_m2": 0.67, "ionisation_energy_eV": 5.29, "electron_affinity_eV": 2.91, "ionisation_energy_hse06_eV": 5.44, "electron_affinity_hse06_eV": 2.64, "gap_at_face_eV": 2.12, "filled_surface_states_above_valence_top_eV": 0.25, "tensile_surface_stress_averaged_over_directions_N_per_m": 0.4, "outer_atoms_move_out_from_slab_middle_A": {"Ge": -0.25, "Se": -0.01}}, "structure": {"cell": {"a": 9.286, "c": 5.893}, "sites": [["Ca", "8c", 0.1008, 0.3004, 0], ["Ge", "2a", 0, 0, 0.4677], ["Se", "2a", 0, 0, 0.035], ["Se", "8c", 0.0987, 0.2963, 0.4988]], "relaxed_in": "r²SCAN+rVV10", "starting_structure": "a calculated one from the Alexandria database", "slab": {"atoms": 60, "thickness_A": 19.7, "surface_cell": {"a": 5.89, "b": 13.13, "gamma": 90.0}}}, "ground_state": {"method": "r²SCAN+rVV10", "program": "dft", "energy_above_hull_meV_per_atom": 36, "magnetic_order": "none"}, "notes_on_the_results": {"notes": ["The final run, on a finer mesh than the relaxation's, leaves forces of up to 0.12 eV/Å, so the moves are rough.", "Another cut of this face gives 0.65 J/m², as the mean of its two sides."]}, "run_times": {"this_property": ["The learned potential PET-OMat, first guess at the structure, which DFT may not use (10 atoms): 11 s on 4 vCPUs (Intel Xeon).", "The learned potential PET-OMat, screening and relaxations of candidate slabs, 3 runs (at most 128 atoms): from 62 s (1 face) to 4.9 min (14 faces) on 16 vCPUs (AMD EPYC), summing to 7.0 min.", "r²SCAN+rVV10 relaxation in a fixed cell, 10 runs (cell with vacuum): from 17 s (20 atoms, 9 k-points, 5 steps) to 79 s (60 atoms, 9 k-points, 6 steps) on 16 vCPUs, summing to 7.2 min.", "r²SCAN+rVV10 single point, 16 runs: from 13 s (20 atoms, 12 k-points, cell with vacuum) to 3.8 min (100 atoms, 8 k-points, cell with vacuum) on 16 vCPUs, summing to 12 min.", "r²SCAN+rVV10 single point, 6 runs: from 9 s (10 atoms, 48 k-points) to 27 s (40 atoms, 3 k-points, cell with vacuum) on 4 vCPUs (AMD EPYC), summing to 93 s.", "r²SCAN+rVV10 single point with band energies, 5 runs (cell with vacuum): from 1.7 min (60 atoms, 8 k-points, bands at 18 k-points) to 6.7 min (100 atoms, 8 k-points, bands at 13 k-points) on 16 vCPUs, summing to 16 min.", "r²SCAN+rVV10 single point with band energies (10 atoms, 45 k-points, bands at 1 k-point): 5 s on 4 vCPUs (AMD EPYC).", "HSE06 single point with band energies (10 atoms, 45 k-points, bands at 6 k-points): 23 s on 16 vCPUs (AMD EPYC).", "HSE06 single point, 5 runs (cell with vacuum): from 35 s (20 atoms, 6 k-points) to 2.6 min (60 atoms, 3 k-points) on 16 vCPUs, summing to 8.3 min.", "Together these used 14 vCPU-hours.", "These runs were for 5 cuts of its faces together."]}}